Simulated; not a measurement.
{"formula": "ScTa4C4", "space_group": "I4/m", "property": "surface energy and work function", "of": {"face": "(3 1 0)", "termination": "Ta, with ScTa2C4 at 0.16 Å beneath it as cut"}, "method": {"name": "r²SCAN on a slab", "program": "dft", "known_error": "In our r²SCAN tests, work functions were 0.2 eV too low on average and up to 0.7 (37 faces of 16 crystals), and five elements' mean surface energies within 21% of measurement; compounds' are untested."}, "notes": ["The surface stress is rough: in our test on one face of a metal, it went from 0.8 to 1.9 N/m with the mesh and the thickness.", "The cut breaks 24.0 Ta–Ta (3.08 to 3.42 Å), 16.0 Sc–Ta (3.04 to 3.27 Å), 12.0 Ta–C (2.10 to 2.31 Å) and 4.0 Sc–C (2.28 Å) bonds per nm², for the two new faces together.", "The slab is bare and stoichiometric. A learned potential (PET-OMat) chose its cut and starting positions, from which r²SCAN relaxed it. A reconstruction may have been missed, and no other thickness was tried.", "The values leave out spin–orbit coupling."], "structure": {"cell": {"a": 7.144, "c": 4.418}, "sites": [["Sc", "2a", 0, 0, 0], ["Ta", "8h", 0.1822, 0.3841, 0], ["C", "8h", 0.0998, 0.6968, 0]], "relaxed_in": "r²SCAN", "starting_structure": "a calculated one from the Alexandria database", "slab": {"atoms": 45, "thickness_A": 11.3, "surface_cell": {"a": 4.42, "b": 11.51, "gamma": 78.9}}}, "values": {"surface_energy_J_per_m2": 2.08, "work_function_eV": 3.61, "tensile_surface_stress_averaged_over_directions_N_per_m": 3.9, "outer_atoms_move_out_from_slab_middle_A": {"Ta": -0.28}}, "ground_state": {"method": "r²SCAN", "program": "dft", "energy_above_hull_meV_per_atom": 0, "magnetic_order": "none"}, "run_times": {"this_property": ["The learned potential PET-OMat, first guess at the structure, which DFT may not use (9 atoms): 13 s on 4 vCPUs (AMD EPYC).", "The learned potential PET-OMat, screening and relaxations of candidate slabs, 4 runs (at most 112 atoms): from 24 s (1 face) to 3.9 min (14 faces) on 16 vCPUs (AMD EPYC), summing to 5.8 min.", "r²SCAN relaxation in a fixed cell, 2 runs (cell with vacuum, 6 steps): 55 s (27 atoms, 81 k-points) and 66 s (45 atoms, 36 k-points) on 16 vCPUs.", "r²SCAN single point, 2 runs (cell with vacuum): 48 s (45 atoms, 65 k-points) and 66 s (27 atoms, 169 k-points) on 16 vCPUs (AMD EPYC).", "r²SCAN single point, 2 runs (9 atoms): 50 s (13×13×13 k-mesh) and 70 s (1,885 k-points) on 4 vCPUs (Intel Xeon).", "r²SCAN relaxation in a fixed cell, 2 runs (cell with vacuum): 27 s (27 atoms, 49 k-points, 5 steps) and 1.8 min (54 atoms, 36 k-points, 6 steps) on 16 vCPUs (Intel Xeon).", "r²SCAN single point, 4 runs: from 37 s (9 atoms, 1,800 k-points) to 2.0 min (54 atoms, 78 k-points, cell with vacuum) on 16 vCPUs (Intel Xeon), summing to 4.6 min.", "Together these used 4.6 vCPU-hours.", "These runs were for 4 cuts of its faces together."]}}